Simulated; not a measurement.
{"formula": "K2NaMnO4", "space_group": "Fddd", "property": "band gap", "method": {"name": "HSE06, without phonons or spin–orbit coupling", "program": "dft", "known_error": "In our tests on 44 magnetic insulators of 3d metals, HSE06 missed the measured gap, mostly an edge of absorption, by 0.7 eV on average, and was usually too wide."}, "notes": ["Excitations within a partly filled d shell can absorb light far below this gap.", "Coordinates of k are in the reciprocal axes of the conventional cell.", "The remaining notes are on the crystal's structure and ground state.", "r²SCAN+U can choose the wrong magnetic order, or give one to a crystal that really has none."], "caution": "The crystal's structure or ground state is in some doubt; see the notes after the results.", "values": {"band_gap_eV": 3.85, "gap_type": "indirect, but nearly direct", "valence_top_at": "zone-boundary point k = (0, 1, 0)", "conduction_bottom_at": "zone-boundary point k = (1, 0, 0)", "least_direct_gap_eV": 3.87, "least_direct_gap_at": "zone-boundary point k = (0, 1, 0)", "sizes_of_the_largest_moments_within_atomic_spheres_μB": {"Mn": 1.56}}, "structure": {"origin_choice": 2, "cell": {"a": 10.355, "b": 11.293, "c": 17.022}, "sites": [["K", "16e", 0.3052, 0.125, 0.125], ["K", "16g", 0.125, 0.125, 0.5148], ["Na", "16g", 0.125, 0.125, 0.283], ["Mn", "16f", 0.125, 0.3819, 0.125], ["O", "32h", 0.0066, 0.03, 0.3811], ["O", "32h", 0.1157, 0.2947, 0.2058]], "relaxed_in": "r²SCAN+U (U = 1.7 eV on Mn)", "starting_structure": "a calculated one from the Materials Project"}, "ground_state": {"method": "r²SCAN+U", "program": "dft", "energy_above_hull_meV_per_atom": 0, "band_gap_eV": 2.41, "magnetic_order": "antiferromagnetic", "kind_of_order_is_decided_in_this_method": false}, "notes_on_the_results": {"notes": ["The remaining notes are on the crystal's structure and ground state.", "The magnetic order is undecided, since the lowest states are too close to rank with confidence.", "The gap depends on the order: in r²SCAN+U and on the same k-points, another state, with a net moment of 2.0 μB per formula unit, has a gap that is 0.32 eV narrower."]}, "run_times": {"this_property": ["HSE06 single point with band energies (32 atoms, 16 k-points, bands at 1 k-point, spin-polarised): 1.7 min on 16 vCPUs (Intel Xeon)."]}}